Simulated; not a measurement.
{"formula": "SrCaPdGa", "space_group": "Amm2", "property": "Bader charges", "method": {"name": "r²SCAN, with Bader's analysis of the density", "program": "our DFT code", "known_error": "In our tests on over 100 crystals, our DFT code's and VASP's mean charges of an element differed by 0.01 e in the median, and by about 0.3 e at most, in perchlorates, where our DFT code's match a calculation with all the electrons."}, "notes": ["A Bader charge is not an oxidation state: in a salt it's usually smaller, and in an alloy it also counts how the atoms share the space.", "Our own script averages the atoms' charges, and gives any maximum of the density on a bond between two like atoms of a non-metal or metalloid to those atoms.", "Electrons between the atoms, as in an electride, count as an atom's unless the density has a maximum there."], "values": {"mean_charges_e": {"Sr": 1.29, "Ca": 1.32, "Pd": -1.59, "Ga": -1.02}, "mean_basin_volumes_Å3": {"Sr": 22.2, "Ca": 17.1, "Pd": 37.1, "Ga": 34.3}}, "structure": {"cell": {"a": 4.397, "b": 4.407, "c": 11.43}, "sites": [["Sr", "2a", 0, 0, 0], ["Ca", "2b", 0.5, 0, 0.2813], ["Pd", "2b", 0.5, 0, 0.5992], ["Ga", "2a", 0, 0, 0.7081]], "relaxed_in": "r²SCAN", "starting_structure": "a calculated one from the Alexandria database"}, "ground_state": {"method": "r²SCAN", "program": "our DFT code", "energy_above_hull_meV_per_atom": 46, "magnetic_order": "none"}, "run_times": {"this_property": ["Our DFT code, r²SCAN single point with Bader charges (4 atoms, 1,944 k-points): 49 s on 4 vCPUs (AMD EPYC)."]}}